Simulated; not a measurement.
{"formula": "Pd3Pt12Cu", "space_group": "P4/mmm", "property": "magnetic ground state among collinear orders", "method": {"name": "r²SCAN", "program": "dft", "known_error": "On metals with no moment on V to Ni or in an f shell in our tests, it told rightly whether a magnet has a net moment or is an antiferromagnet in 4 of 7, gave moments to 7 of 18 that have no magnetic order, and made weak magnets' moments several times too large. Its competing phases and elements may have used any of our builds. Put on one zero, their energies agreed within 0.13 meV per atom in nine of ten, but about one magnetic run in fifty ended in another state."}, "notes": ["The moments are spins alone, and a site's is that within a sphere whose radius is about 0.4 of its atom's shortest bond.", "A label such as Pd1 counts that element's sites, in the structure's order.", "The values with spin–orbit coupling rest on a further run, with no atom moved and the spins started along c. All the others leave it out."], "caution": "Some of these results are doubtful; see the notes after them.", "values": {"magnetic_order": "ferromagnetic", "kind_of_order_is_decided_in_this_method": false, "net_moment_μB_per_formula_unit": 1.82, "magnetisation_T": 0.089, "site_moments_μB": {"Pd1": 0.28, "Pd2": 0.16, "Pt1": 0.19, "Pt3": 0.1, "Pt4": 0.17, "Pt5": 0.04}, "spin_polarisation_at_fermi_level_percent": -13, "with_spin_orbit": {"sizes_of_spin_moments_μB": {"Pd": 0.0}, "net_spin_moment_μB_per_formula_unit": 0.0}, "without_it_on_the_same_k_points": {"sizes_of_spin_moments_μB": {"Pd": 0.16}, "net_spin_moment_μB_per_formula_unit": 1.37}, "list_of_orders": [{"order": "parallel spins (0.2 μB on only 1/3 of the Pd and 0.1 μB on Pt)", "energy_meV_per_magnetic_atom": 0}, {"order": "another order (0.2 μB on only 1/3 of the Pd and 0.1 μB on Pt)", "energy_meV_per_magnetic_atom": 0.1}, {"order": "no moments", "energy_meV_per_magnetic_atom": 0.6}]}, "structure": {"cell": {"a": 3.909, "c": 15.68}, "sites": [["Pd", "1a", 0, 0, 0], ["Pd", "2g", 0, 0, 0.2521], ["Pt", "1c", 0.5, 0.5, 0], ["Pt", "1d", 0.5, 0.5, 0.5], ["Pt", "2h", 0.5, 0.5, 0.253], ["Pt", "4i", 0, 0.5, 0.1259], ["Pt", "4i", 0, 0.5, 0.3796], ["Cu", "1b", 0, 0, 0.5]], "relaxed_in": "r²SCAN", "starting_structure": "a calculated one from the Alexandria database"}, "ground_state": {"method": "r²SCAN", "program": "dft", "energy_above_hull_meV_per_atom": 1}, "notes_on_the_results": {"notes": ["By their coarse meshes of k-points, the list's energies can be several meV off.", "The polarisation is averaged over about 0.1 eV, and is negative since it favours the minority spin.", "The magnetic order is undecided, since the lowest states are too close to rank with confidence. One of them has opposed spins and no net moment, and the values are for another. DFT often gives a metal weak moments that the real one lacks, so this one's may not be real.", "This is the lowest state found from seven collinear starts. The list's distances and energies, per magnetic atom, are from rougher runs with fewer k-points, on the structure relaxed from parallel spins. With the full k-points, and relaxed only where that promised a gain, the best other state lies 0.3 meV per magnetic atom higher. The atoms that count as magnetic here are all of the Pd and 5/12 of the Pt.", "Its states at the Fermi level have no value with spin–orbit coupling, since the ground state and the further runs with it and without it don't all have the same net moment, which may or may not be the coupling's doing.", "The moments vanish in a run with spin–orbit coupling, so the magnetic order that is given may exist only without it."]}}